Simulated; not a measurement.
{"formula": "Sc6FeSn2", "space_group": "P-62m", "property": "magnetic ground state among collinear orders", "method": {"name": "r²SCAN", "program": "dft", "known_error": "On metals of V to Ni other than oxides and halides in our tests, it told rightly whether a magnet has a net moment or is an antiferromagnet in 82 of 96, made strong magnets' net moments 14% too large on average, and gave moments to 13 of 22 that have no magnetic order. Its competing phases and elements may have used any of our builds. Put on one zero, their energies agreed within 0.13 meV per atom in nine of ten, but about one magnetic run in fifty ended in another state."}, "notes": ["The moments are spins alone, and a site's is that within a sphere whose radius is about 0.4 of its atom's shortest bond.", "A label such as Sc1 counts that element's sites, in the structure's order.", "The values with spin–orbit coupling rest on a further run, with no atom moved and the spins started along c. All the others leave it out.", "The polarisation is averaged over about 0.1 eV.", "Moments that are too large can reverse the polarisation's sign, as they do in iron.", "r²SCAN puts the magnetic metals Cr, Fe and Co too low in energy beside many of their compounds, so one that has been made can seem unstable, most of all where that element is among its competing phases.", "In our tests r²SCAN made most magnetic metals' net moments too large, a few by over half. A weak moment can be several times too large, and even a large one may not be real."], "caution": "Some of these results are doubtful; see the notes after them.", "values": {"magnetic_order": "ferrimagnetic", "kind_of_order_is_decided_in_this_method": true, "net_moment_μB_per_formula_unit": 1.12, "magnetisation_T": 0.064, "site_moments_μB": {"Sc1": 0.32, "Sc2": 0.33, "Fe": -2.55}, "spin_polarisation_at_fermi_level_percent": 18, "with_spin_orbit": {"sizes_of_spin_moments_μB": {"Sc": 0.33, "Fe": 2.55}, "net_spin_moment_μB_per_formula_unit": 1.16}, "without_it_on_the_same_k_points": {"sizes_of_spin_moments_μB": {"Sc": 0.33, "Fe": 2.56}, "net_spin_moment_μB_per_formula_unit": 1.16}, "list_of_orders": [{"order": "parallel spins on Fe", "energy_meV_per_magnetic_atom": 0}, {"order": "spins opposed in none of the Fe–Fe pairs at 3.99 Å and 1/3 at 7.66 Å", "energy_meV_per_magnetic_atom": 33}, {"order": "spins opposed in none of the Fe–Fe pairs at 3.99 Å and 2/3 at 7.66 Å", "energy_meV_per_magnetic_atom": 66}, {"order": "spins opposed in all of the Fe–Fe pairs at 3.99 Å and none at 7.66 Å", "energy_meV_per_magnetic_atom": 175}]}, "structure": {"cell": {"a": 7.663, "c": 3.986}, "sites": [["Sc", "3f", 0.4015, 0, 0], ["Sc", "3g", 0.7638, 0, 0.5], ["Fe", "1a", 0, 0, 0], ["Sn", "2d", "1/3", "2/3", 0.5]], "relaxed_in": "r²SCAN", "starting_structure": "a calculated one from the Alexandria database"}, "ground_state": {"method": "r²SCAN", "program": "dft", "energy_above_hull_meV_per_atom": 34}, "notes_on_the_results": {"notes": ["By their coarse meshes of k-points, the list's energies can be several meV off.", "The largest moments, on Fe, are outweighed by an opposed spin that is spread over the other atoms and between them.", "This is the lowest state found from seven collinear starts. The list's distances and energies, per Fe, are from rougher runs with fewer k-points, on the structure relaxed from parallel spins. With the two compared states relaxed and with the full k-points, the best other state of short period whose large spins aren't parallel (spins opposed in none of the pairs at 3.99 Å and 2/3 at 7.66 Å) lies 64 meV per Fe higher. An order that turns over less often, as with two layers up and two down, or unevenly, as with one spin in four, lies closer to parallel spins, at +32 meV per Fe with the full k-points, but isn't counted as the best other state. The list leaves out further states, from +209 up."]}}